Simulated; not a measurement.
{"molecule": "Pt(MeCp)Me3", "what": "How trimethyl(methylcyclopentadienyl)platinum ionises, takes up an electron and breaks into ions, in the gas", "formula": "C9H16Pt", "ligands": {"MeCp": "methylcyclopentadienyl", "Me": "methyl"}, "about": "Each species is calculated as one molecule in vacuum, in its lowest form found. Molecules are chosen to fill series, and some have never been made.", "series": ["The ions of PtMe3X, in the gas", "The ions of Pt(MeCp)Meₙ, in the gas", "Ions by the loss of X from PtMe3X, in the gas", "Ions by the loss of MeCp from Pt(MeCp)Meₙ, in the gas", "Ions by the loss of Me from PtMe3X, in the gas", "Ions by the loss of Me from Pt(MeCp)Meₙ, in the gas"], "method": {"program": "PySCF 2.15.1, with density fitting. Our own code converges most of its orbitals, by direct minimisation, moves the atoms, and does some of its sums in a faster order.", "structures": "Relaxed in ωB97X-D3(BJ) and def2-TZVP (def2-SVP on C and H past 12 atoms), with core potentials beyond Kr, and with diffuse s and p functions for an anion. Differences of its forces gave the harmonic vibrations. Hirshfeld's charges and spins rest on spherical, spin-restricted Hartree–Fock atoms in their ground configurations, with fractional fillings.", "search": "A neutral's shapes, conformers and spins were searched with the learned potential OrbMol-v2, and then with DFT. Each ion was relaxed in its likely spins, first in def2-SVP, from the neutral's structure, from forms that the potential proposed and, with up to 8 atoms, from stretched and bent ones. It's the lowest form that any start reached, even if its bonds changed. Other isomers weren't searched for, and may lie lower.", "energies": "Differences of single points on those structures, with all electrons and scalar relativity (X2C), in x2c-TZVPPall with diffuse s, p and d functions (on H, x2c-TZVPall with a diffuse s). Each electronic state is the lowest found in ωB97X-D3(BJ), and the other methods start from it. Open shells are unrestricted, and so is a singlet where that was found to lower it. The main method is ωB97M-V, whose VV10 term is added after convergence, and B2GP-PLYP is a double hybrid. Each species has the spin that is lowest in ωB97M-V, unless all three other functionals put another lower. PBE0, and r²SCAN more so, tend to spread a hole or an extra electron too widely, which makes such ions too stable. An anion counts only if it holds its electron, in ωB97M-V and at its own structure, since the energy of one that doesn't depends on the basis.", "shared_terms": "Every method's value includes the same spin–orbit shift, from two-component X2C with Boettger's screening, in a split-valence basis, with 30% exact and 70% non-collinear Slater exchange, whose spin part is scaled where a transition metal's spin would otherwise change. In tests that scaling itself lowered a state by up to 0.14 eV (2% of an ionisation energy), and which states had it isn't recorded. The shift can also miss much of a degenerate level's lowering, which matters most in small radicals of heavy metals. Adiabatic values and thresholds are for 0 K, with the same unscaled zero-point energies. Vertical ones have none. An affinity is positive where the anion lies below the neutral.", "neutrals_whose_search_was_refined_in_PBE0-D3(BJ)_in_dft": ["Pt(MeCp)Me3", "PtMe3", "MeCp", "Pt(MeCp)Me2", "CH3"]}, "checks_against_measurements": ["On 24 measured vertical ionisation energies of transition metals' compounds (d⁰ and d¹⁰ halides and oxides, metallocenes and two carbonyls), ωB97M-V is off by a mean of 0.22 eV (2.3%), which passes the limit of 5% that was set beforehand, as do its trends. It had no case like this one, so this counts as unchecked.", "On 23 measured adiabatic ionisation energies of transition metals' compounds (small oxides, carbonyls, Cp compounds and three monofluorides), ωB97M-V is off by a mean of 0.22 eV (2.9%), which passes the limit of 5% that was set beforehand, as do its trends. It had no case like this one, so this counts as unchecked.", "On 36 measured adiabatic electron affinities of transition metals' compounds (mostly oxides and carbonyls, with only two halides), ωB97M-V is off by a mean of 0.20 eV (9.8%), which passes the limit of 12% that was set beforehand, as do its trends. It had no case like this one, so this counts as unchecked.", "On 14 measured vertical detachment energies (two thirds of them of metal halides' closed-shell anions), ωB97M-V is off by a mean of 0.13 eV (2.7%), but that is too few to judge. It gave no value for 1 more. Its mean signed error is -2.0%, and its largest is 0.22 eV. Its differences between related molecules are 17% off, and 5 of the 5 that are clearly not zero have the right sign. The other methods' mean errors are PBE0-D3(BJ) 11.1% on 14, r²SCAN-D4 15.0% on 14, B2GP-PLYP-D3(BJ) 5.4% on 14, CCSD(T) 1.2% on 14.", "On 16 measured thresholds of dissociative ionisation (of halomethanes, three hydrides and three carbonyls), ωB97M-V is off by a mean of 0.25 eV (2.1%), which passes the limit of 3% that was set beforehand, as do its trends. It had no case like this one, so this counts as unchecked.", "Vertical affinities and the other thresholds have no check of their own."], "check_of_the_search": "120 of these molecules, of up to 25 atoms, were drawn at random and calculated again from other starts, with twice the search. Of 63 main-group ones, 59 kept their ionisation energies and adiabatic affinity within 0.05 eV (about 0.5% of an ionisation energy), and in 1 a value changed by over 0.2 eV or only one search found the ion. Of 57 with a transition metal, 54 kept their ionisation energies and adiabatic affinity within 0.05 eV (about 0.5% of an ionisation energy), and in none a value changed by over 0.2 eV or only one search found the ion.", "check_in_a_second_code": "Psi4 1.11 repeated ωB97M-V's single points for 56 small molecules drawn at random, from its own first guess and with no search for the electronic state. Of 99 adiabatic ionisation energies and affinities, 88 agree within 0.02 eV (about 0.2% of an ionisation energy, or 1% of an affinity), and 9 differ by over 0.1 eV. In 8 of those Psi4's total energies are the higher, as they would be if it stopped in a higher state. The median difference is 0.3 meV. ", "doubts": ["Some of these results are doubtful; see the notes after them."], "ionisation": {"vertical_ionisation_energy": {"eV": {"ωB97M-V": 7.9, "PBE0-D3(BJ)": 7.73, "r²SCAN-D4": 7.6, "B2GP-PLYP-D3(BJ)": 7.85}, "agreement": "They agree on its sign, and span 0.30 eV (4% of ωB97M-V's).", "of_which_eV": {"spin–orbit": -0.04}}, "adiabatic_ionisation_energy": {"eV": {"ωB97M-V": 7.54, "PBE0-D3(BJ)": 7.38, "r²SCAN-D4": 7.25, "B2GP-PLYP-D3(BJ)": 7.46}, "agreement": "They agree on its sign, and span 0.29 eV (4% of ωB97M-V's).", "of_which_eV": {"zero-point": -0.01, "spin–orbit": -0.02}}, "the_ion's_relaxation_from_the_neutral's_structure_in_ωB97M-V_eV": -0.37, "the_orbital_that_is_emptied_in_ωB97M-V": {"percent_on": {"C 2p": 70, "Pt 5d": 22, "H 1s": 5}, "rms_radius_Å": 2.1, "without_that_electron_it_is_a": "doublet"}}, "attachment": {"adiabatic_electron_affinity": {"the_ion_is": "rearranged", "eV": {"ωB97M-V": 0.23, "PBE0-D3(BJ)": 0.24, "r²SCAN-D4": 0.35, "B2GP-PLYP-D3(BJ)": 0.08}, "agreement": "They agree on its sign, and span 0.27 eV (117% of ωB97M-V's).", "of_which_eV": {"zero-point": 0.17, "spin–orbit": 0.0}}, "anion's_vertical_detachment_energy": {"the_ion_is": "rearranged", "eV": {"ωB97M-V": 2.95, "PBE0-D3(BJ)": 2.73, "r²SCAN-D4": 2.54, "B2GP-PLYP-D3(BJ)": 2.68}, "agreement": "They agree on its sign, and span 0.41 eV (14% of ωB97M-V's).", "of_which_eV": {"spin–orbit": -0.07}}, "the_extra_electron's_orbital_in_the_relaxed_anion_in_ωB97M-V": {"percent_on": {"C 2p": 50, "Pt 5d": 39, "C 2s": 5}, "rms_radius_Å": 1.9, "without_that_electron_it_is_a": "singlet"}, "notes": ["At the neutral's structure, Pt(MeCp)Me3⁻ isn't bound in these calculations, so no vertical affinity is given.", "Pt(MeCp)Me3⁻ has 3 stretched or broken Pt–C bonds (3.01, 3.76, 3.78 Å).", "A spectrum is unlikely to show the adiabatic value, since that form is so unlike the neutral, and a barrier may lie between them."]}, "breaking": {"a_threshold_is": "The least energy that an electron has to bring, for two parts at rest in their lowest forms. An ion can appear later than that, since no barrier or rate of breaking is calculated, and attachment happens only at the molecule's resonances, which aren't calculated either. A negative threshold means that the step gives out energy. To break a bond into neutrals or an ion pair, an electron usually has to excite the molecule first, which can take several eV more than the energy given. Only the breaks that are listed were calculated, and another, such as one within a ligand or the loss of H2 or HX, may need less.", "breaks": [{"parts": [{"species": "PtMe3", "name": "trimethylplatinum", "spins": {"PtMe3": "doublet", "PtMe3⁺": "singlet", "PtMe3⁻": "singlet"}, "in_ωB97M-V_eV": {"adiabatic ionisation energy": 6.58, "adiabatic electron affinity": 2.0}}, {"species": "MeCp", "name": "methylcyclopentadienyl radical", "spins": {"MeCp": "doublet", "MeCp⁺": "triplet", "MeCp⁻": "singlet"}, "in_ωB97M-V_eV": {"adiabatic ionisation energy": 8.0, "adiabatic electron affinity": 1.6}}], "thresholds": [{"bond dissociation energy at 0 K": "Pt(MeCp)Me3 → PtMe3 + MeCp", "eV": {"ωB97M-V": 3.26, "PBE0-D3(BJ)": 3.14, "r²SCAN-D4": 2.99, "B2GP-PLYP-D3(BJ)": 3.51}, "agreement": "They agree on its sign, and span 0.52 eV (16% of ωB97M-V's).", "of_which_eV": {"zero-point": -0.24, "spin–orbit": 0.08}}, {"dissociative ionisation": "e⁻ + Pt(MeCp)Me3 → PtMe3⁺ + MeCp + 2 e⁻", "eV": {"ωB97M-V": 9.84, "PBE0-D3(BJ)": 9.65, "r²SCAN-D4": 9.49, "B2GP-PLYP-D3(BJ)": 9.92}, "agreement": "They agree on its sign, and span 0.43 eV (4% of ωB97M-V's).", "of_which_eV": {"zero-point": -0.16, "spin–orbit": 0.09}, "dissociation_energy_of_Pt(MeCp)Me3⁺_into_these_in_ωB97M-V_eV": 2.3}, {"dissociative ionisation": "e⁻ + Pt(MeCp)Me3 → PtMe3 + MeCp⁺ + 2 e⁻", "eV": {"ωB97M-V": 11.26, "PBE0-D3(BJ)": 11.05, "r²SCAN-D4": 10.83, "B2GP-PLYP-D3(BJ)": 11.39}, "agreement": "They agree on its sign, and span 0.56 eV (5% of ωB97M-V's).", "of_which_eV": {"zero-point": -0.21, "spin–orbit": 0.08}, "dissociation_energy_of_Pt(MeCp)Me3⁺_into_these_in_ωB97M-V_eV": 3.72}, {"dissociative attachment": "e⁻ + Pt(MeCp)Me3 → PtMe3⁻ + MeCp", "eV": {"ωB97M-V": 1.26, "PBE0-D3(BJ)": 1.29, "r²SCAN-D4": 1.23, "B2GP-PLYP-D3(BJ)": 1.54}, "agreement": "They agree on its sign, and span 0.31 eV (25% of ωB97M-V's).", "of_which_eV": {"zero-point": -0.31, "spin–orbit": 0.11}, "dissociation_energy_of_Pt(MeCp)Me3⁻_into_these_in_ωB97M-V_eV": 1.49}, {"dissociative attachment": "e⁻ + Pt(MeCp)Me3 → PtMe3 + MeCp⁻", "eV": {"ωB97M-V": 1.66, "PBE0-D3(BJ)": 1.6, "r²SCAN-D4": 1.48, "B2GP-PLYP-D3(BJ)": 1.86}, "agreement": "They agree on its sign, and span 0.38 eV (23% of ωB97M-V's).", "of_which_eV": {"zero-point": -0.26, "spin–orbit": 0.08}, "dissociation_energy_of_Pt(MeCp)Me3⁻_into_these_in_ωB97M-V_eV": 1.89}, {"ion pair": "e⁻ + Pt(MeCp)Me3 → PtMe3⁺ + MeCp⁻ + e⁻", "eV": {"ωB97M-V": 8.24, "PBE0-D3(BJ)": 8.1, "r²SCAN-D4": 7.99, "B2GP-PLYP-D3(BJ)": 8.26}, "agreement": "They agree on its sign, and span 0.27 eV (3% of ωB97M-V's).", "of_which_eV": {"zero-point": -0.18, "spin–orbit": 0.09}}]}, {"parts": [{"species": "Pt(MeCp)Me2", "name": "dimethyl(methylcyclopentadienyl)platinum", "spins": {"Pt(MeCp)Me2": "doublet", "Pt(MeCp)Me2⁺": "singlet", "Pt(MeCp)Me2⁻": "singlet"}, "in_ωB97M-V_eV": {"adiabatic ionisation energy": 6.74, "adiabatic electron affinity": 1.58}}, {"species": "CH3", "name": "methyl radical", "spins": {"CH3": "doublet", "CH3⁺": "singlet", "CH3⁻": "singlet"}, "in_ωB97M-V_eV": {"adiabatic ionisation energy": 9.74, "adiabatic electron affinity": 0.05}}], "thresholds": [{"bond dissociation energy at 0 K": "Pt(MeCp)Me3 → Pt(MeCp)Me2 + CH3", "eV": {"ωB97M-V": 2.22, "PBE0-D3(BJ)": 2.17, "r²SCAN-D4": 2.05, "B2GP-PLYP-D3(BJ)": 2.3}, "agreement": "They agree on its sign, and span 0.25 eV (11% of ωB97M-V's).", "of_which_eV": {"zero-point": -0.26, "spin–orbit": 0.0}}, {"dissociative ionisation": "e⁻ + Pt(MeCp)Me3 → Pt(MeCp)Me2⁺ + CH3 + 2 e⁻", "eV": {"ωB97M-V": 8.95, "PBE0-D3(BJ)": 8.81, "r²SCAN-D4": 8.66, "B2GP-PLYP-D3(BJ)": 8.84}, "agreement": "They agree on its sign, and span 0.29 eV (3% of ωB97M-V's).", "of_which_eV": {"zero-point": -0.21, "spin–orbit": -0.02}, "dissociation_energy_of_Pt(MeCp)Me3⁺_into_these_in_ωB97M-V_eV": 1.41}, {"dissociative ionisation": "e⁻ + Pt(MeCp)Me3 → Pt(MeCp)Me2 + CH3⁺ + 2 e⁻", "eV": {"ωB97M-V": 11.95, "PBE0-D3(BJ)": 12.16, "r²SCAN-D4": 12.2, "B2GP-PLYP-D3(BJ)": 12.08}, "agreement": "They agree on its sign, and span 0.25 eV (2% of ωB97M-V's).", "of_which_eV": {"zero-point": -0.21, "spin–orbit": 0.0}, "dissociation_energy_of_Pt(MeCp)Me3⁺_into_these_in_ωB97M-V_eV": 4.41}, {"dissociative attachment": "e⁻ + Pt(MeCp)Me3 → Pt(MeCp)Me2⁻ + CH3", "eV": {"ωB97M-V": 0.64, "PBE0-D3(BJ)": 0.67, "r²SCAN-D4": 0.55, "B2GP-PLYP-D3(BJ)": 0.67}, "agreement": "They agree on its sign, and span 0.12 eV (19% of ωB97M-V's).", "of_which_eV": {"zero-point": -0.34, "spin–orbit": 0.03}, "dissociation_energy_of_Pt(MeCp)Me3⁻_into_these_in_ωB97M-V_eV": 0.87}, {"dissociative attachment": "e⁻ + Pt(MeCp)Me3 → Pt(MeCp)Me2 + CH3⁻", "eV": {"ωB97M-V": 2.16, "PBE0-D3(BJ)": 2.24, "r²SCAN-D4": 2.18, "B2GP-PLYP-D3(BJ)": 2.35}, "agreement": "They agree on its sign, and span 0.19 eV (9% of ωB97M-V's).", "of_which_eV": {"zero-point": -0.29, "spin–orbit": 0.0}, "dissociation_energy_of_Pt(MeCp)Me3⁻_into_these_in_ωB97M-V_eV": 2.4}, {"ion pair": "e⁻ + Pt(MeCp)Me3 → Pt(MeCp)Me2⁺ + CH3⁻ + e⁻", "eV": {"ωB97M-V": 8.9, "PBE0-D3(BJ)": 8.88, "r²SCAN-D4": 8.79, "B2GP-PLYP-D3(BJ)": 8.89}, "agreement": "They agree on its sign, and span 0.11 eV (1% of ωB97M-V's).", "of_which_eV": {"zero-point": -0.24, "spin–orbit": -0.02}}]}], "notes": ["In ωB97M-V the lowest dissociative ionisation here is e⁻ + Pt(MeCp)Me3 → Pt(MeCp)Me2⁺ + CH3 + 2 e⁻, at 8.95 eV. It's the lowest in the other methods too.", "In ωB97M-V the lowest dissociative attachment here is e⁻ + Pt(MeCp)Me3 → Pt(MeCp)Me2⁻ + CH3, at 0.64 eV. It's the lowest in the other methods too."]}, "structures": [{"species": "Pt(MeCp)Me3", "spin": "singlet", "in_ωB97X-D3(BJ)": {"parts": [{"part": "Pt", "count": 1, "Hirshfeld_charge_e": 0.49}, {"part": "MeCp", "count": 1, "distances_Å": {"Pt–C": [2.307, 2.312, 2.317, 2.318, 2.328]}, "Hirshfeld_charge_e": -0.09}, {"part": "Me", "count": 3, "distances_Å": {"Pt–C": 2.049}, "Hirshfeld_charge_e": -0.13}], "angles_degrees": {"C–Pt–C": [86], "C–Pt–MeCp": [127, 128, 129]}, "zero_point_energy_eV": 6.105, "atoms_Å": "Pt 0.000 0.000 0.000; C -1.848 0.801 1.125; C -1.957 1.239 -0.234; C -1.973 2.664 -0.703; C -2.054 0.081 -1.058; C -2.040 -1.079 -0.205; C -1.921 -0.633 1.133; H -1.783 1.449 1.998; H -1.636 2.739 -1.747; H -1.317 3.293 -0.084; H -2.994 3.076 -0.645; H -2.164 0.081 -2.143; H -2.113 -2.116 -0.532; H -1.871 -1.269 2.017; C 1.369 -0.511 1.437; H 1.118 0.009 2.375; H 2.394 -0.236 1.152; H 1.334 -1.598 1.609; C 1.267 1.536 -0.468; H 1.258 2.278 0.346; H 0.915 2.015 -1.396; H 2.301 1.199 -0.622; C 1.145 -1.136 -1.267; H 0.991 -0.804 -2.305; H 2.217 -1.064 -1.032; H 0.842 -2.191 -1.180"}}, {"species": "Pt(MeCp)Me3⁺", "spin": "doublet", "⟨S²⟩_in_ωB97M-V": 0.76, "starts_relaxed": {"by the learned potential": 32, "by DFT": 3}, "in_ωB97X-D3(BJ)": {"parts": [{"part": "Pt", "count": 1, "Hirshfeld_charge_e": 0.57, "Hirshfeld_spin": 0.27}, {"part": "MeCp", "count": 1, "distances_Å": {"Pt–C": [2.32, 2.321, 2.341, 2.345, 2.382]}, "Hirshfeld_charge_e": 0.41, "Hirshfeld_spin": 0.56}, {"part": "Me", "count": 1, "distances_Å": {"Pt–C": 2.077}, "Hirshfeld_charge_e": 0.04, "Hirshfeld_spin": 0.06}, {"part": "Me", "count": 2, "distances_Å": {"Pt–C": 2.036}, "Hirshfeld_charge_e": -0.01, "Hirshfeld_spin": 0.06}], "angles_degrees": {"C–Pt–C": [83, 84, 91], "C–Pt–MeCp": [118, 131, 132]}, "zero_point_energy_eV": 6.09, "atoms_Å": "Pt 0.000 0.000 0.000; C -1.821 1.098 0.989; C -2.149 0.939 -0.413; C -2.426 2.031 -1.386; C -2.186 -0.484 -0.683; C -1.936 -1.169 0.515; C -1.706 -0.175 1.564; H -1.715 2.053 1.505; H -2.173 1.732 -2.413; H -1.887 2.953 -1.124; H -3.506 2.262 -1.365; H -2.403 -0.935 -1.652; H -1.929 -2.250 0.653; H -1.499 -0.396 2.611; C 1.192 -1.327 1.064; H 1.136 -1.033 2.120; H 2.227 -1.289 0.713; H 0.770 -2.326 0.901; C 1.490 1.315 0.442; H 1.424 1.621 1.496; H 1.279 2.183 -0.208; H 2.493 0.930 0.226; C 1.039 -0.694 -1.607; H 0.747 -0.022 -2.433; H 2.126 -0.654 -1.466; H 0.729 -1.721 -1.846"}}, {"species": "Pt(MeCp)Me3⁻", "spin": "doublet", "⟨S²⟩_in_ωB97M-V": 0.75, "starts_relaxed": {"by the learned potential": 28, "by DFT": 3}, "in_ωB97X-D3(BJ)": {"parts": [{"part": "Pt", "count": 1, "Hirshfeld_charge_e": 0.36, "Hirshfeld_spin": 0.56}, {"part": "MeCp", "count": 1, "distances_Å": {"Pt–C": [2.25, 2.954, 3.01, 3.76, 3.783]}, "Hirshfeld_charge_e": -0.63, "Hirshfeld_spin": 0.02}, {"part": "Me", "count": 1, "distances_Å": {"Pt–C": 2.065}, "Hirshfeld_charge_e": -0.29, "Hirshfeld_spin": 0.01}, {"part": "Me", "count": 1, "distances_Å": {"Pt–C": 2.076}, "Hirshfeld_charge_e": -0.23, "Hirshfeld_spin": 0.2}, {"part": "Me", "count": 1, "distances_Å": {"Pt–C": 2.064}, "Hirshfeld_charge_e": -0.2, "Hirshfeld_spin": 0.21}], "angles_degrees": {"C–Pt–C": [88, 89, 145], "C–Pt–MeCp": [75, 106, 163]}, "zero_point_energy_eV": 5.932, "atoms_Å": "Pt 0.000 0.000 0.000; C -2.926 -1.755 -1.634; C -2.679 -1.329 -0.343; C -2.817 -2.141 0.917; C -2.214 0.051 -0.397; C -2.302 0.441 -1.799; C -2.692 -0.655 -2.542; H -3.207 -2.774 -1.923; H -3.504 -1.661 1.639; H -1.847 -2.262 1.428; H -3.212 -3.147 0.698; H -2.483 0.755 0.404; H -2.048 1.430 -2.190; H -2.761 -0.705 -3.633; C 1.982 -0.020 0.578; H 2.143 0.579 1.495; H 2.623 0.414 -0.214; H 2.351 -1.044 0.774; C -0.010 2.060 0.259; H -0.308 2.207 1.317; H -0.753 2.555 -0.387; H 0.982 2.517 0.111; C 0.436 -1.549 -1.292; H -0.300 -1.584 -2.108; H 1.467 -1.503 -1.681; H 0.332 -2.459 -0.667"}}], "notes_on_the_results": {"doubts": ["The methods disagree on the spin of MeCp⁺: the singlet is lower in ωB97M-V, by up to 0.04 eV. The relaxed MeCp⁺ is taken as the triplet in every method."]}, "run_times": ["ωB97X-D3(BJ) relaxations of a neutral species, with its vibrations, and its single points in four functionals and with spin–orbit coupling, and its ions at that structure, its Hartree–Fock orbitals and its dipole in small fields, in PySCF, 2 runs (22 to 26 atoms): 1,607 to 1,848 s each on 16 vCPUs (AMD EPYC).", "search over the ions' shapes, conformers and spins, with the learned potential OrbMol-v2, 5 runs (4 to 26 atoms): 24 to 255 s each on 4 vCPUs (AMD EPYC).", "ωB97X-D3(BJ) relaxations of a cation, with its vibrations, and its single points in four functionals and with spin–orbit coupling, in PySCF, 2 runs (22 to 26 atoms): 822 to 2,154 s each on 16 vCPUs (AMD EPYC).", "ωB97X-D3(BJ) relaxations of an anion, with its vibrations, and its single points in four functionals and with spin–orbit coupling, in PySCF, 2 runs (22 to 26 atoms): 1,639 to 3,254 s each on 16 vCPUs (AMD EPYC).", "ωB97X-D3(BJ) relaxations of a neutral species, with its vibrations, and its single points in four functionals and with spin–orbit coupling, and its ions at that structure, its Hartree–Fock orbitals and its dipole in small fields, in PySCF (13 atoms): 1,251 s on 8 vCPUs (Intel Xeon).", "ωB97X-D3(BJ) relaxations of a cation, with its vibrations, and its single points in four functionals and with spin–orbit coupling, in PySCF (13 atoms): 232 s on 8 vCPUs (AMD EPYC).", "ωB97X-D3(BJ) relaxations of an anion, with its vibrations, and its single points in four functionals and with spin–orbit coupling, in PySCF (13 atoms): 306 s on 8 vCPUs (AMD EPYC).", "ωB97X-D3(BJ) relaxations of a neutral species, with its vibrations, and its single points in four functionals and with spin–orbit coupling, and its ions at that structure, its Hartree–Fock orbitals and its dipole in small fields, in PySCF, 2 runs (4 to 13 atoms): 35 to 669 s each on 4 vCPUs (AMD EPYC).", "ωB97X-D3(BJ) relaxations of a cation, with its vibrations, and its single points in four functionals and with spin–orbit coupling, in PySCF, 2 runs (4 to 13 atoms): 17 to 481 s each on 4 vCPUs (AMD EPYC).", "ωB97X-D3(BJ) relaxations of an anion, with its vibrations, and its single points in four functionals and with spin–orbit coupling, in PySCF, 2 runs (4 to 13 atoms): 29 to 534 s each on 4 vCPUs (AMD EPYC)."]}